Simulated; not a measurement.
{"formula": "ScHfCu2Sn2", "space_group": "P3m1", "property": "electric field gradients and quadrupole couplings", "method": {"name": "r²SCAN", "program": "dft", "known_error": "In our tests on 74 crystals, 83 quadrupole couplings of various elements lay typically 10% from the measured ones, and within 25% four times in five, though small ones can be far off."}, "notes": ["The gradients are for atoms at rest. Vzz is the tensor's principal value of largest size. A coupling is the size of eQVzz/h, for the isotope's tabulated quadrupole moment Q (Stone, IAEA, INDC(NDS)-0833, 2021). A site's number counts its element's sites in the structure's order.", "Spin–orbit coupling is left out, which can move the gradients at and beside Hf and Sn. In our tests it moved some heavy elements' by next to nothing, and Bi's in Bi₂Se₃ by over half."], "caution": "Some of these results are doubtful; see the notes after them.", "values": {"sites": {"Sc": {"Vzz_1e21_V_per_m2": -2.28, "asymmetry": 0.0, "isotope": "45Sc", "quadrupole_coupling_size_MHz": 12.1, "highest_NQR_line_MHz": 2.6}, "Hf": {"Vzz_1e21_V_per_m2": -12.8, "asymmetry": 0.0, "isotope": "177Hf", "quadrupole_coupling_size_MHz": 1045, "highest_NQR_line_MHz": 224}, "Cu1": {"Vzz_1e21_V_per_m2": -0.33, "asymmetry": 0.0, "Vzz_axis": "along c (towards a neighbouring Sn)", "isotope": "63Cu", "quadrupole_coupling_size_MHz": 1.74, "highest_NQR_line_MHz": 0.868}, "Cu2": {"Vzz_1e21_V_per_m2": -0.13, "asymmetry": 0.0, "Vzz_axis": "along c (towards a neighbouring Sn)", "isotope": "63Cu", "quadrupole_coupling_size_MHz": 0.706, "highest_NQR_line_MHz": 0.353}, "Sn1": {"Vzz_1e21_V_per_m2": 3.1, "asymmetry": 0.0}, "Sn2": {"Vzz_1e21_V_per_m2": 6.26, "asymmetry": 0.0}}}, "structure": {"cell": {"a": 4.41, "c": 6.665}, "sites": [["Sc", "1a", 0, 0, 0], ["Hf", "1a", 0, 0, 0.4994], ["Cu", "1b", "1/3", "2/3", 0.1754], ["Cu", "1c", "2/3", "1/3", 0.6624], ["Sn", "1b", "1/3", "2/3", 0.7617], ["Sn", "1c", "2/3", "1/3", 0.2569]], "relaxed_in": "r²SCAN", "starting_structure": "a calculated one from the Open Quantum Materials Database"}, "ground_state": {"method": "r²SCAN", "program": "dft", "energy_above_hull_meV_per_atom": 14, "magnetic_order": "none"}, "notes_on_the_results": {"notes": ["At Cu2, a coarser mesh of k-points changes the gradient by 7%.", "By Löwdin's projections, Cu1's d orbitals hold 9.72 electrons, and dxy + dx²−y² − (dxz + dyz)/2 − dz² is −0.04, with z along the axis of Vzz; Cu2's d orbitals hold 9.69 electrons, and dxy + dx²−y² − (dxz + dyz)/2 − dz² is −0.05, with z along the axis of Vzz. These counts move charge from anions to cations, so they compare only between sites with like neighbours, and to about 0.03 electron. A positive imbalance makes Vzz more positive, but uneven p orbitals, which aren't counted, often outweigh it.", "At Sc, Hf, Sn1 and Sn2, a coarser mesh of k-points may change the gradient by up to a quarter, or by 0.04 × 10²¹ V/m² where it is small."]}, "run_times": {"this_property": ["r²SCAN single point with electric field gradients (6 atoms, 4,500 k-points): 44 s on 16 vCPUs (AMD EPYC).", "r²SCAN single point with electric field gradients (6 atoms, 2,250 k-points): 68 s on 4 vCPUs (AMD EPYC).", "r²SCAN single point (6 atoms, 972 k-points): 56 s on 4 vCPUs (AMD EPYC).", "Together these used 20 vCPU-minutes."]}}